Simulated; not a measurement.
{"pair": "Xe–Os", "atomic_numbers": [54, 76], "series": ["Short-range repulsion between Xe and another atom", "Short-range repulsion between Os and another atom"], "about": "The energy of two neutral atoms as they're pushed together, over that of the separate atoms in the same method. It sets how an ion scatters and slows in plasma etching, sputtering and implantation. Each value is that of the lowest electronic state found with the nuclei at rest. A real collision can be too fast to stay in that state, and can eject electrons, and in a solid the neighbours change the last few eV.", "method": "All-electron calculations in PySCF, spin-unrestricted, with scalar relativity (spin-free X2C), Gaussian nuclei, density fitting and no spin–orbit coupling. The basis is Dyall's uncontracted all-electron triple-zeta one, to which we added even-tempered diffuse functions, and d and f functions in its gaps. It has no counterpoise correction. Of the functionals, r²SCAN is the main one, and only ωB97M-V has a term for dispersion.", "search": "At each distance r²SCAN searched the spins and the numbers of filled σ, π, δ and φ orbitals, in the like double-zeta basis, with real orbitals and the symmetry C2v. It moved one electron at a time, tried the neighbouring distances' configurations and orbitals, and tried opposite spins on the two atoms. The other methods ranked up to twelve of its configurations within 2 eV of its lowest, in that basis. Its own lowest few and each of theirs were then run in the triple-zeta basis, where each method gives its lowest. They all start from r²SCAN's orbitals, so they can miss a state that it puts higher or lacks, as where Hartree–Fock would part the two spins further, or slide into another of the same symmetry. No solution's stability was tested, so one may be a saddle point, and too high. For each free atom, up to eight within 2 eV were run in every method. A d-block atom was also run from every high-spin filling of its s and d orbitals, and of their hybrids. Under about 100 eV, Hartree–Fock then made a like search of its own for the pair, and gives the lower of its two results. MP2 and CCSD(T) weren't run on that search's states.", "correlated_methods": "CCSD(T) is unrestricted MP2 in the triple-zeta basis, plus the difference between CCSD(T) and MP2 in the double-zeta one, without its highest empty orbitals. For the pair it's the lowest over the configurations that are lowest in r²SCAN, ωB97M-V or MP2. A run with an amplitude over 0.6 has broken down, and isn't counted, for the pair or for an atom. CCSD(T) also needs the same Hartree–Fock determinant in both bases. So under 100 eV it isn't given where a jump in the difference between their MP2 correlation energies suggests otherwise, as at about 0.2% of points. MP2 and CCSD(T) correlate the outer 16 of the 130 electrons, and are given only at distances where a gap still lies between those and the rest. In MP2 tests of four heavy pairs that freeze shallow shells, that raised the repulsion by up to 4% at 20 to 110 eV, and by up to 16% at a few eV.", "formulas": "ZBL, Kr–C and Molière aren't calculations of this pair. They're the general screened Coulomb formulas that simulators of sputtering and implantation use, with the last two on Firsov's screening length, as in SDTrimSP's manual (Mutzke et al., report IPP 2019-02).", "numerical_checks": "A sample of 89 pairs was searched again, about twice as widely. Atoms with open d shells are the hardest to search, and there is one such atom in 39 of those pairs, and two in 14. Of the sample's 1845 distances, the second search was over 0.05 eV lower at 5 (at worst by 0.08 eV, for Mg–La at 2.2 Å, or 4% of its energy of 2.11 eV), and the first at 4 (at worst by 0.12 eV, for Br–Zr at 2 Å, or 7.1% of its energy of -1.67 eV). At 24 test geometries of 12 pairs, a much finer grid, exact integrals on the same density, and dropping fewer nearly dependent functions each moved r²SCAN's repulsion by at most 0.004 eV, and at most 0.7%.", "lab_check": "This sort of pair hasn't been checked against measurements, which we have only for pairs of noble gases. Pairs of noble gases missed our check against 26 curves of 14 pairs, which were fitted to the scattering of fast beams between 1954 and 1974, and mostly come from one review (Leonas, Sov. Phys. Usp. 15, 266 (1973)). At the middles of those curves, from 0.4 to 78 eV, r²SCAN's closest approach is off by a mean 5.4% (the mark was 5%, the signed mean is +3.7% and the worst 13%), CCSD(T)'s by 5.4% and the ZBL formula's by 9.7%. In its changes between pairs, of a mean 0.61 Å, r²SCAN is off by 21% (the mark was a third), with the right sign in 219 of the 222 over 0.1 Å.", "doubts": ["All the methods lack spin–orbit coupling, which is strong in Os. In rough tests of six pairs with W, Pt, Pb or Bi (smeared r²SCAN without spin, in the double-zeta basis), it raised the repulsion by 8 to 48% at 2 to 5 eV, and moved it by up to 5% near 35 eV, and by at most 0.6% over 200 eV. So the last few eV are probably too low, and the free atom's spin needn't be the real one's.", "Some of these results are doubtful; see the notes after them."], "free_atoms_in_r²SCAN": {"Xe": {"spin": 0, "highest_filled_level_eV": -8.59}, "Os": {"spin": 4, "highest_filled_level_eV": -5.02}}, "energies_eV": [{"distance_Å": 0.4, "r²SCAN": 8710.2, "LDA": 8688.1, "PBE0": 8704.7, "ωB97M-V": 8709.6, "Hartree–Fock": 8719.6, "ZBL": 9731.7, "Kr–C": 8422.2, "Molière": 10242.1}, {"distance_Å": 0.45, "r²SCAN": 6048.1, "LDA": 6029.9, "PBE0": 6044.4, "ωB97M-V": 6048.5, "Hartree–Fock": 6058.6, "ZBL": 6847.2, "Kr–C": 5847.4, "Molière": 7385.6}, {"distance_Å": 0.5, "r²SCAN": 4351.2, "LDA": 4335.6, "PBE0": 4348.8, "ωB97M-V": 4352.4, "Hartree–Fock": 4363.4, "MP2": 4358.4, "CCSD(T)": 4359.4, "ZBL": 4928.7, "Kr–C": 4152.5, "Molière": 5405.4}, {"distance_Å": 0.6, "r²SCAN": 2419.0, "LDA": 2406.8, "PBE0": 2418.1, "ωB97M-V": 2421.3, "Hartree–Fock": 2433.9, "MP2": 2428.9, "CCSD(T)": 2429.6, "ZBL": 2692.1, "Kr–C": 2208.7, "Molière": 2989.0}, {"distance_Å": 0.7, "r²SCAN": 1397.2, "LDA": 1386.8, "PBE0": 1397.0, "ωB97M-V": 1399.4, "Hartree–Fock": 1412.9, "MP2": 1405.0, "CCSD(T)": 1407.0, "ZBL": 1550.4, "Kr–C": 1238.7, "Molière": 1702.9}, {"distance_Å": 0.8, "r²SCAN": 830.9, "LDA": 822.8, "PBE0": 831.1, "ωB97M-V": 832.8, "Hartree–Fock": 844.6, "MP2": 837.1, "CCSD(T)": 839.0, "ZBL": 929.0, "Kr–C": 721.2, "Molière": 990.9}, {"distance_Å": 0.9, "r²SCAN": 515.6, "LDA": 509.0, "PBE0": 515.8, "ωB97M-V": 517.1, "Hartree–Fock": 527.0, "MP2": 520.6, "CCSD(T)": 522.2, "ZBL": 574.6, "Kr–C": 431.3, "Molière": 585.9}, {"distance_Å": 1.0, "r²SCAN": 328.6, "LDA": 323.0, "PBE0": 328.8, "ωB97M-V": 329.8, "Hartree–Fock": 338.3, "MP2": 332.5, "CCSD(T)": 333.9, "ZBL": 365.2, "Kr–C": 263.0, "Molière": 350.7}, {"distance_Å": 1.1, "r²SCAN": 212.6, "LDA": 207.9, "PBE0": 212.7, "ωB97M-V": 213.6, "Hartree–Fock": 220.7, "MP2": 215.3, "CCSD(T)": 216.6, "ZBL": 237.6, "Kr–C": 162.7, "Molière": 212.1}, {"distance_Å": 1.2, "r²SCAN": 140.0, "LDA": 136.0, "PBE0": 140.1, "ωB97M-V": 140.9, "Hartree–Fock": 147.1, "MP2": 141.8, "CCSD(T)": 143.0, "ZBL": 157.9, "Kr–C": 101.7, "Molière": 129.3}, {"distance_Å": 1.3, "r²SCAN": 91.94, "LDA": 88.45, "PBE0": 92.07, "ωB97M-V": 93.1, "Hartree–Fock": 98.56, "MP2": 93.23, "CCSD(T)": 94.41, "ZBL": 107.0, "Kr–C": 64.19, "Molière": 79.4}, {"distance_Å": 1.4, "r²SCAN": 60.31, "LDA": 57.32, "PBE0": 60.42, "ωB97M-V": 61.33, "Hartree–Fock": 66.11, "MP2": 61.07, "CCSD(T)": 62.17, "ZBL": 73.82, "Kr–C": 40.78, "Molière": 49.04}, {"distance_Å": 1.5, "r²SCAN": 39.76, "LDA": 37.13, "PBE0": 39.86, "ωB97M-V": 40.66, "Hartree–Fock": 44.95, "MP2": 40.18, "CCSD(T)": 41.18, "ZBL": 51.72, "Kr–C": 26.06, "Molière": 30.45}, {"distance_Å": 1.6, "r²SCAN": 26.32, "LDA": 23.97, "PBE0": 26.4, "ωB97M-V": 27.12, "Hartree–Fock": 30.97, "MP2": 26.53, "CCSD(T)": 27.42, "ZBL": 36.75, "Kr–C": 16.73, "Molière": 18.99}, {"distance_Å": 1.8, "r²SCAN": 11.36, "LDA": 9.607, "PBE0": 11.42, "ωB97M-V": 11.91, "Hartree–Fock": 15.01, "MP2": 11.48, "CCSD(T)": 12.14, "ZBL": 19.23, "Kr–C": 6.983, "Molière": 7.467}, {"distance_Å": 2.0, "r²SCAN": 4.83, "LDA": 3.291, "PBE0": 4.82, "ωB97M-V": 5.083, "Hartree–Fock": 7.631, "MP2": 4.877, "CCSD(T)": 5.328, "ZBL": 10.45, "Kr–C": 2.951, "Molière": 2.973}, {"distance_Å": 2.2, "r²SCAN": 2.161, "LDA": 0.748, "PBE0": 2.065, "ωB97M-V": 2.224, "Hartree–Fock": 4.038, "MP2": 2.381, "CCSD(T)": 2.504, "ZBL": 5.845, "Kr–C": 1.26, "Molière": 1.196}, {"distance_Å": 2.4, "r²SCAN": 0.938, "LDA": 0.041, "PBE0": 1.126, "ωB97M-V": 1.243, "Hartree–Fock": 2.346, "MP2": 1.194, "CCSD(T)": 1.37, "ZBL": 3.338, "Kr–C": 0.543, "Molière": 0.485}, {"distance_Å": 2.6, "r²SCAN": 0.342, "LDA": -0.064, "PBE0": 0.533, "ωB97M-V": 0.731, "Hartree–Fock": 1.517, "MP2": 0.6, "CCSD(T)": 0.725, "ZBL": 1.936, "Kr–C": 0.235, "Molière": 0.198}, {"distance_Å": 2.8, "r²SCAN": 0.09, "LDA": -0.199, "PBE0": 0.276, "ωB97M-V": 0.431, "Hartree–Fock": 1.049, "MP2": 0.363, "CCSD(T)": 0.427, "ZBL": 1.136, "Kr–C": 0.103, "Molière": 0.081}, {"distance_Å": 3.0, "r²SCAN": -0.011, "LDA": -0.218, "PBE0": 0.159, "ωB97M-V": 0.257, "Hartree–Fock": 0.727, "MP2": 0.23, "CCSD(T)": 0.264, "ZBL": 0.673, "Kr–C": 0.045, "Molière": 0.034}, {"distance_Å": 3.25, "r²SCAN": -0.054, "LDA": -0.194, "PBE0": 0.084, "ωB97M-V": 0.114, "Hartree–Fock": 0.449, "MP2": 0.105, "CCSD(T)": 0.136, "ZBL": 0.353, "Kr–C": 0.016, "Molière": 0.011}], "closest_approach": {"about": "The turning point of a head-on collision with that energy in the centre-of-mass frame, by interpolating each method's energies.", "values": [{"energy_eV": 1, "distance_Å": {"r²SCAN": 2.385, "LDA": 2.164, "PBE0": 2.434, "ωB97M-V": 2.481, "Hartree–Fock": 2.826, "MP2": 2.45, "CCSD(T)": 2.497, "ZBL": 2.849, "Kr–C": 2.255, "Molière": 2.24}, "formulas'_errors_in_%_of_r²SCAN's_distance": {"ZBL": 19.4, "Kr–C": -5.5, "Molière": -6.1}, "of_the_methods_but_Hartree–Fock": {"spread_in_%_of_r²SCAN's_distance": 14.0, "against_ZBL": "all stop the atoms closer together"}}, {"energy_eV": 3, "distance_Å": {"r²SCAN": 2.118, "LDA": 2.015, "PBE0": 2.107, "ωB97M-V": 2.122, "Hartree–Fock": 2.305, "MP2": 2.134, "CCSD(T)": 2.148, "ZBL": 2.439, "Kr–C": 1.996, "Molière": 1.998}, "formulas'_errors_in_%_of_r²SCAN's_distance": {"ZBL": 15.1, "Kr–C": -5.8, "Molière": -5.7}, "of_the_methods_but_Hartree–Fock": {"spread_in_%_of_r²SCAN's_distance": 6.3, "against_ZBL": "all stop the atoms closer together"}}, {"energy_eV": 10, "distance_Å": {"r²SCAN": 1.83, "LDA": 1.792, "PBE0": 1.831, "ωB97M-V": 1.842, "Hartree–Fock": 1.919, "MP2": 1.832, "CCSD(T)": 1.847, "ZBL": 2.015, "Kr–C": 1.717, "Molière": 1.737}, "formulas'_errors_in_%_of_r²SCAN's_distance": {"ZBL": 10.1, "Kr–C": -6.1, "Molière": -5.1}, "of_the_methods_but_Hartree–Fock": {"spread_in_%_of_r²SCAN's_distance": 3.0, "against_ZBL": "all stop the atoms closer together"}}, {"energy_eV": 30, "distance_Å": {"r²SCAN": 1.568, "LDA": 1.549, "PBE0": 1.569, "ωB97M-V": 1.575, "Hartree–Fock": 1.609, "MP2": 1.571, "CCSD(T)": 1.578, "ZBL": 1.661, "Kr–C": 1.468, "Molière": 1.503}, "formulas'_errors_in_%_of_r²SCAN's_distance": {"ZBL": 5.9, "Kr–C": -6.4, "Molière": -4.2}, "of_the_methods_but_Hartree–Fock": {"spread_in_%_of_r²SCAN's_distance": 1.8, "against_ZBL": "all stop the atoms closer together"}}, {"energy_eV": 100, "distance_Å": {"r²SCAN": 1.28, "LDA": 1.272, "PBE0": 1.28, "ωB97M-V": 1.283, "Hartree–Fock": 1.296, "MP2": 1.283, "CCSD(T)": 1.286, "ZBL": 1.318, "Kr–C": 1.204, "Molière": 1.253}, "formulas'_errors_in_%_of_r²SCAN's_distance": {"ZBL": 3.0, "Kr–C": -6.0, "Molière": -2.1}, "of_the_methods_but_Hartree–Fock": {"spread_in_%_of_r²SCAN's_distance": 1.1, "against_ZBL": "all stop the atoms closer together"}}, {"energy_eV": 300, "distance_Å": {"r²SCAN": 1.021, "LDA": 1.017, "PBE0": 1.021, "ωB97M-V": 1.022, "Hartree–Fock": 1.028, "MP2": 1.023, "CCSD(T)": 1.024, "ZBL": 1.045, "Kr–C": 0.973, "Molière": 1.031}, "formulas'_errors_in_%_of_r²SCAN's_distance": {"ZBL": 2.4, "Kr–C": -4.7, "Molière": 1.0}, "of_the_methods_but_Hartree–Fock": {"spread_in_%_of_r²SCAN's_distance": 0.8, "against_ZBL": "all stop the atoms closer together"}}, {"energy_eV": 1000, "distance_Å": {"r²SCAN": 0.763, "LDA": 0.762, "PBE0": 0.763, "ωB97M-V": 0.764, "Hartree–Fock": 0.766, "MP2": 0.765, "CCSD(T)": 0.765, "ZBL": 0.785, "Kr–C": 0.739, "Molière": 0.798}, "formulas'_errors_in_%_of_r²SCAN's_distance": {"ZBL": 2.8, "Kr–C": -3.2, "Molière": 4.6}, "of_the_methods_but_Hartree–Fock": {"spread_in_%_of_r²SCAN's_distance": 0.4, "against_ZBL": "all stop the atoms closer together"}}, {"energy_eV": 3000, "distance_Å": {"r²SCAN": 0.562, "LDA": 0.561, "PBE0": 0.562, "ωB97M-V": 0.562, "Hartree–Fock": 0.563, "MP2": 0.563, "CCSD(T)": 0.563, "ZBL": 0.581, "Kr–C": 0.55, "Molière": 0.599}, "formulas'_errors_in_%_of_r²SCAN's_distance": {"ZBL": 3.4, "Kr–C": -2.1, "Molière": 6.6}, "of_the_methods_but_Hartree–Fock": {"spread_in_%_of_r²SCAN's_distance": 0.3, "against_ZBL": "all stop the atoms closer together"}}]}, "momentum_transfer_cross_section": {"about": "The classical scattering integral of 1 − cos θ over the impact area, at that energy in the centre-of-mass frame, by our own quadrature. A calculated curve counts only where it's positive, so the pair's attraction is left out. The nuclear stopping is the energy that the moving atom loses to one at rest, integrated over the impact area, and so is that area times half its loss in a head-on collision. It's for the elements' mean masses, and leaves out electronic stopping.", "values": [{"energy_eV": 100, "area_Å²": {"r²SCAN": 5.82, "LDA": 5.75, "PBE0": 5.82, "ωB97M-V": 5.85, "Hartree–Fock": 5.98, "MP2": 5.84, "CCSD(T)": 5.87, "ZBL": 6.25, "Kr–C": 5.12, "Molière": 5.48}, "formulas'_errors_in_%_of_r²SCAN's_area": {"ZBL": 7.4, "Kr–C": -12.0, "Molière": -5.9}, "nuclear_stopping": {"Xe on Os": {"energy_in_the_laboratory_eV": 169, "eV_Å²": {"r²SCAN": 475.0, "ZBL": 510.0}}, "Os on Xe": {"energy_in_the_laboratory_eV": 245, "eV_Å²": {"r²SCAN": 689.0, "ZBL": 740.0}}}}, {"energy_eV": 300, "area_Å²": {"r²SCAN": 3.82, "LDA": 3.79, "PBE0": 3.82, "ωB97M-V": 3.83, "Hartree–Fock": 3.88, "MP2": 3.84, "CCSD(T)": 3.85, "ZBL": 3.99, "Kr–C": 3.43, "Molière": 3.79}, "formulas'_errors_in_%_of_r²SCAN's_area": {"ZBL": 4.4, "Kr–C": -10.3, "Molière": -0.8}, "nuclear_stopping": {"Xe on Os": {"energy_in_the_laboratory_eV": 507, "eV_Å²": {"r²SCAN": 937.0, "ZBL": 978.0}}, "Os on Xe": {"energy_in_the_laboratory_eV": 735, "eV_Å²": {"r²SCAN": 1360.0, "ZBL": 1420.0}}}}, {"energy_eV": 1000, "area_Å²": {"r²SCAN": 2.2, "LDA": 2.19, "PBE0": 2.2, "ωB97M-V": 2.21, "Hartree–Fock": 2.22, "MP2": 2.21, "CCSD(T)": 2.22, "ZBL": 2.32, "Kr–C": 2.04, "Molière": 2.35}, "formulas'_errors_in_%_of_r²SCAN's_area": {"ZBL": 5.1, "Kr–C": -7.3, "Molière": 6.9}, "nuclear_stopping": {"Xe on Os": {"energy_in_the_laboratory_eV": 1690, "eV_Å²": {"r²SCAN": 1800.0, "ZBL": 1890.0}}, "Os on Xe": {"energy_in_the_laboratory_eV": 2449, "eV_Å²": {"r²SCAN": 2610.0, "ZBL": 2740.0}}}}, {"energy_eV": 3000, "area_Å²": {"r²SCAN": 1.24, "LDA": 1.24, "PBE0": 1.24, "ωB97M-V": 1.24, "Hartree–Fock": 1.24, "MP2": 1.24, "CCSD(T)": 1.24, "ZBL": 1.31, "Kr–C": 1.17, "Molière": 1.39}, "formulas'_errors_in_%_of_r²SCAN's_area": {"ZBL": 6.0, "Kr–C": -5.3, "Molière": 12.0}, "nuclear_stopping": {"Xe on Os": {"energy_in_the_laboratory_eV": 5071, "eV_Å²": {"r²SCAN": 3040.0, "ZBL": 3220.0}}, "Os on Xe": {"energy_in_the_laboratory_eV": 7347, "eV_Å²": {"r²SCAN": 4400.0, "ZBL": 4660.0}}}}]}, "electronic_states": {"about": "In r²SCAN. The screening is the energy as a share of the bare nuclei's repulsion. The spin is the excess of electrons with one spin over those with the other, or 2S. Where S² is well over S(S + 1), the determinant mixes several spin states, and its spin needn't be the true ground state's. Other methods' spins are given where their lowest configuration's differs. A dipole is positive if the second atom's end is. The next configuration's energy is over the lowest's, and is given only where one that was run lies within 1 eV. It has to differ in its numbers of σ, π, δ or φ electrons, or of doubly filled orbitals.", "values": [{"distance_Å": 0.4, "screening": 0.059, "electrons": "46 σ, 52 π, 24 δ, 8 φ", "spin": 0, "S²": 0.0, "highest_filled_level_eV": -3.54, "dipole_D": 0.53, "spin_in_other_methods": {"Hartree–Fock": 2}, "next_configuration_eV": 0.06, "starts_tried": 7}, {"distance_Å": 0.45, "screening": 0.0461, "electrons": "46 σ, 52 π, 24 δ, 8 φ", "spin": 0, "S²": 0.0, "highest_filled_level_eV": -6.15, "dipole_D": 0.73, "starts_tried": 7}, {"distance_Å": 0.5, "screening": 0.0368, "electrons": "46 σ, 52 π, 24 δ, 8 φ", "spin": 0, "S²": 0.0, "highest_filled_level_eV": -6.3, "dipole_D": 0.47, "starts_tried": 10}, {"distance_Å": 0.6, "screening": 0.0246, "electrons": "46 σ, 53 π, 24 δ, 7 φ", "spin": 2, "S²": 2.02, "highest_filled_level_eV": -2.53, "dipole_D": -3.68, "next_configuration_eV": 0.21, "starts_tried": 27}, {"distance_Å": 0.7, "screening": 0.0166, "electrons": "46 σ, 56 π, 24 δ, 4 φ", "spin": 0, "S²": 0.0, "highest_filled_level_eV": -3.87, "dipole_D": -5.04, "spin_in_other_methods": {"Hartree–Fock": 2}, "next_configuration_eV": 0.36, "starts_tried": 19}, {"distance_Å": 0.8, "screening": 0.0112, "electrons": "46 σ, 56 π, 24 δ, 4 φ", "spin": 0, "S²": 0.0, "highest_filled_level_eV": -4.59, "dipole_D": -5.13, "starts_tried": 8}, {"distance_Å": 0.9, "screening": 0.00785, "electrons": "46 σ, 56 π, 24 δ, 4 φ", "spin": 0, "S²": 0.0, "highest_filled_level_eV": -5.22, "dipole_D": -4.8, "starts_tried": 6}, {"distance_Å": 1.0, "screening": 0.00556, "electrons": "46 σ, 56 π, 24 δ, 4 φ", "spin": 0, "S²": 0.0, "highest_filled_level_eV": -5.39, "dipole_D": -3.44, "starts_tried": 5}, {"distance_Å": 1.1, "screening": 0.00396, "electrons": "46 σ, 56 π, 24 δ, 4 φ", "spin": 0, "S²": 0.0, "highest_filled_level_eV": -5.33, "dipole_D": -1.96, "starts_tried": 9}, {"distance_Å": 1.2, "screening": 0.00284, "electrons": "47 σ, 55 π, 24 δ, 4 φ", "spin": 2, "S²": 2.01, "highest_filled_level_eV": -4.82, "dipole_D": -1.56, "spin_in_other_methods": {"ωB97M-V": 0, "Hartree–Fock": 0, "MP2": 0, "CCSD(T)": 0}, "next_configuration_eV": 0.14, "starts_tried": 15}, {"distance_Å": 1.3, "screening": 0.00202, "electrons": "48 σ, 54 π, 24 δ, 4 φ", "spin": 2, "S²": 2.01, "highest_filled_level_eV": -5.31, "dipole_D": -0.67, "next_configuration_eV": 0.91, "starts_tried": 15}, {"distance_Å": 1.4, "screening": 0.00143, "electrons": "48 σ, 54 π, 24 δ, 4 φ", "spin": 2, "S²": 2.01, "highest_filled_level_eV": -5.13, "dipole_D": -0.39, "next_configuration_eV": 0.93, "starts_tried": 17}, {"distance_Å": 1.5, "screening": 0.00101, "electrons": "48 σ, 54 π, 24 δ, 4 φ", "spin": 2, "S²": 2.01, "highest_filled_level_eV": -4.8, "dipole_D": -0.3, "next_configuration_eV": 0.81, "starts_tried": 18}, {"distance_Å": 1.6, "screening": 0.000712, "electrons": "48 σ, 54 π, 24 δ, 4 φ", "spin": 2, "S²": 2.01, "highest_filled_level_eV": -4.29, "dipole_D": -0.35, "next_configuration_eV": 0.33, "starts_tried": 18}, {"distance_Å": 1.8, "screening": 0.000346, "electrons": "48 σ, 55 π, 23 δ, 4 φ", "spin": 2, "S²": 2.01, "highest_filled_level_eV": -4.2, "dipole_D": -0.04, "next_configuration_eV": 0.49, "starts_tried": 22}, {"distance_Å": 2.0, "screening": 0.000163, "electrons": "48 σ, 55 π, 23 δ, 4 φ", "spin": 2, "S²": 2.01, "highest_filled_level_eV": -4.14, "dipole_D": -0.61, "spin_in_other_methods": {"Hartree–Fock": 4}, "next_configuration_eV": 0.09, "starts_tried": 21}, {"distance_Å": 2.2, "screening": 8.04e-05, "electrons": "48 σ, 56 π, 22 δ, 4 φ", "spin": 0, "S²": 1.0, "highest_filled_level_eV": -4.63, "dipole_D": -0.93, "spin_in_other_methods": {"LDA": 2, "PBE0": 2, "ωB97M-V": 2, "Hartree–Fock": 4, "CCSD(T)": 2}, "next_configuration_eV": 0.08, "starts_tried": 21}, {"distance_Å": 2.4, "screening": 3.81e-05, "electrons": "49 σ, 54 π, 23 δ, 4 φ", "spin": 4, "S²": 6.01, "highest_filled_level_eV": -4.47, "dipole_D": -3.46, "spin_in_other_methods": {"LDA": 2, "ωB97M-V": 2}, "next_configuration_eV": 0.12, "starts_tried": 23}, {"distance_Å": 2.6, "screening": 1.5e-05, "electrons": "49 σ, 54 π, 23 δ, 4 φ", "spin": 4, "S²": 6.01, "highest_filled_level_eV": -4.34, "dipole_D": -3.1, "next_configuration_eV": 0.12, "starts_tried": 23}, {"distance_Å": 2.8, "screening": 4.26e-06, "electrons": "49 σ, 54 π, 23 δ, 4 φ", "spin": 4, "S²": 6.01, "highest_filled_level_eV": -4.33, "dipole_D": -2.69, "next_configuration_eV": 0.14, "starts_tried": 22}, {"distance_Å": 3.0, "screening": -5.46e-07, "electrons": "49 σ, 54 π, 23 δ, 4 φ", "spin": 4, "S²": 6.01, "highest_filled_level_eV": -4.42, "dipole_D": -2.23, "next_configuration_eV": 0.16, "starts_tried": 22}, {"distance_Å": 3.25, "screening": -2.99e-06, "electrons": "49 σ, 54 π, 23 δ, 4 φ", "spin": 4, "S²": 6.01, "highest_filled_level_eV": -4.57, "dipole_D": -1.67, "next_configuration_eV": 0.18, "starts_tried": 22}]}, "convergence_with_the_basis": [{"distance_Å": 0.6, "r²SCAN_eV": {"double_zeta": 2460.1, "triple_zeta": 2419.0, "quadruple_zeta": 2407.6}, "triple_over_quadruple_in_%": 0.5}, {"distance_Å": 1.0, "r²SCAN_eV": {"double_zeta": 334.9, "triple_zeta": 328.6, "quadruple_zeta": 326.3}, "triple_over_quadruple_in_%": 0.7}, {"distance_Å": 1.6, "r²SCAN_eV": {"double_zeta": 27.05, "triple_zeta": 26.32, "quadruple_zeta": 26.05}, "triple_over_quadruple_in_%": 1.0}, {"distance_Å": 2.2, "r²SCAN_eV": {"double_zeta": 2.22, "triple_zeta": 2.161, "quadruple_zeta": 2.108}, "triple_over_quadruple_in_%": 2.5}], "against_VASP": {"about": "How close VASP's PAW files can come. These are other runs than those above: r²SCAN without spin and with Fermi smearing of 0.3 eV, for the pair and its atoms, so that both codes treat spin and occupations alike. The values are free energies. VASP had its PBE-made files, a cubic box of 11 Å and the stated cutoff. Its error is against PySCF with all electrons, and includes those of its frozen cores, its overlapping spheres, its cutoff and its box, and that of PySCF's basis. The box's reached 3.5% in tests with Cs, at 3 eV. VASP's error is given as a percentage only where the all-electron repulsion is over 3 eV. A null is a run that didn't converge or finish, as VASP's may not where its spheres overlap far.", "values": [{"distance_Å": 1.1, "all_electrons_eV": 210.9, "VASP_eV": {"Xe and Os at 400 eV": 173.6, "Xe and Os_pv at 400 eV": 235.3, "Xe_sv_GW and Os_sv_GW at 900 eV": 238.1}, "error_in_%": {"Xe and Os at 400 eV": -17.7, "Xe and Os_pv at 400 eV": 11.6, "Xe_sv_GW and Os_sv_GW at 900 eV": 12.9}}, {"distance_Å": 1.2, "all_electrons_eV": 138.0, "VASP_eV": {"Xe and Os at 400 eV": 125.0, "Xe and Os_pv at 400 eV": 160.3, "Xe_sv_GW and Os_sv_GW at 900 eV": 151.6}, "error_in_%": {"Xe and Os at 400 eV": -9.4, "Xe and Os_pv at 400 eV": 16.2, "Xe_sv_GW and Os_sv_GW at 900 eV": 9.9}}, {"distance_Å": 1.3, "all_electrons_eV": 90.15, "VASP_eV": {"Xe and Os at 400 eV": 88.81, "Xe and Os_pv at 400 eV": 108.1, "Xe_sv_GW and Os_sv_GW at 900 eV": 97.05}, "error_in_%": {"Xe and Os at 400 eV": -1.5, "Xe and Os_pv at 400 eV": 19.9, "Xe_sv_GW and Os_sv_GW at 900 eV": 7.7}}, {"distance_Å": 1.4, "all_electrons_eV": 58.56, "VASP_eV": {"Xe and Os at 400 eV": 62.2, "Xe and Os_pv at 400 eV": 72.15, "Xe_sv_GW and Os_sv_GW at 900 eV": 62.18}, "error_in_%": {"Xe and Os at 400 eV": 6.2, "Xe and Os_pv at 400 eV": 23.2, "Xe_sv_GW and Os_sv_GW at 900 eV": 6.2}}, {"distance_Å": 1.5, "all_electrons_eV": 37.99, "VASP_eV": {"Xe and Os at 400 eV": 42.82, "Xe and Os_pv at 400 eV": 47.66, "Xe_sv_GW and Os_sv_GW at 900 eV": 39.74}, "error_in_%": {"Xe and Os at 400 eV": 12.7, "Xe and Os_pv at 400 eV": 25.5, "Xe_sv_GW and Os_sv_GW at 900 eV": 4.6}}, {"distance_Å": 1.6, "all_electrons_eV": 24.44, "VASP_eV": {"Xe and Os at 400 eV": 28.82, "Xe and Os_pv at 400 eV": 31.01, "Xe_sv_GW and Os_sv_GW at 900 eV": 25.22}, "error_in_%": {"Xe and Os at 400 eV": 17.9, "Xe and Os_pv at 400 eV": 26.9, "Xe_sv_GW and Os_sv_GW at 900 eV": 3.2}}, {"distance_Å": 1.8, "all_electrons_eV": 9.519, "VASP_eV": {"Xe and Os at 400 eV": 11.91, "Xe and Os_pv at 400 eV": 12.27, "Xe_sv_GW and Os_sv_GW at 900 eV": 9.602}, "error_in_%": {"Xe and Os at 400 eV": 25.1, "Xe and Os_pv at 400 eV": 28.9, "Xe_sv_GW and Os_sv_GW at 900 eV": 0.9}}, {"distance_Å": 2.0, "all_electrons_eV": 3.091, "VASP_eV": {"Xe and Os at 400 eV": 4.166, "Xe and Os_pv at 400 eV": 4.215, "Xe_sv_GW and Os_sv_GW at 900 eV": 3.062}, "error_in_%": {"Xe and Os at 400 eV": 34.8, "Xe and Os_pv at 400 eV": 36.3, "Xe_sv_GW and Os_sv_GW at 900 eV": -0.9}}, {"distance_Å": 2.2, "all_electrons_eV": 0.554, "VASP_eV": {"Xe and Os at 400 eV": 1.042, "Xe and Os_pv at 400 eV": 1.044, "Xe_sv_GW and Os_sv_GW at 900 eV": 0.523}}, {"distance_Å": 2.4, "all_electrons_eV": -0.246, "VASP_eV": {"Xe and Os at 400 eV": -0.02, "Xe and Os_pv at 400 eV": -0.012, "Xe_sv_GW and Os_sv_GW at 900 eV": -0.269}}]}, "notes_on_the_results": {"doubts": ["At 2.2 Å a coupled-cluster amplitude is over 0.25, so one determinant describes the pair poorly, and MP2 and CCSD(T) are less sure there."]}, "run_times": ["a free atom's levels in PySCF, in r²SCAN and then Hartree–Fock, to choose its frozen core, 2 runs (1 atoms): 4 to 20 s each on 16 vCPUs (AMD EPYC).", "all-electron runs of a free atom in PySCF: a search of its configurations in r²SCAN, and then LDA, PBE0, ωB97M-V, Hartree–Fock, MP2 and CCSD(T), 2 runs (1 atoms): 23 to 340 s each on 16 vCPUs (AMD EPYC, Intel Xeon).", "all-electron runs of the pair at each distance in PySCF: a search of its configurations in r²SCAN, and then LDA, PBE0, ωB97M-V, Hartree–Fock, MP2 and CCSD(T) (2 atoms): 9,063 s on 32 vCPUs (AMD EPYC).", "a search of the pair's configurations, in all-electron Hartree–Fock in PySCF (2 atoms): 10,934 s on 32 vCPUs (AMD EPYC).", "all-electron runs of a free atom in PySCF, from each high-spin filling of its s and d orbitals: r²SCAN, LDA, PBE0, ωB97M-V, Hartree–Fock, MP2 and CCSD(T) (1 atoms): 631 s on 16 vCPUs (AMD EPYC).", "all-electron r²SCAN single points without spin in PySCF, of the pair and its atoms (2 atoms): 371 s on 16 vCPUs (AMD EPYC)."]}